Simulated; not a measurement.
{"formula": "CdCl2", "space_group": "R-3m", "property": "Seebeck coefficient against doping and temperature", "of": {"carriers": "electrons"}, "method": {"name": "Boltzmann equation at a constant relaxation time, on HSE06's bands with spin–orbit coupling, as our own script fitted them to its levels and r²SCAN's", "program": "The DFT code and BoltzTraP2 26.3.1", "known_error": "In our only tests with gaps over 1 eV in r²SCAN, on three oxides and TiCoSb, whose gaps reach 2.2 eV, it fell short of all 14 measured coefficients, typically by a third."}, "notes": ["BoltzTraP2 interpolated the bands from 267 k-points that symmetry leaves distinct, and misses further points near the edges by about 2 meV.", "Each mass is that of one parabolic band with as many electrons and the same conductivity or Seebeck coefficient.", "The values without an axis are for grains of all orientations side by side.", "While one sign of carrier conducts, the coefficient depends on how the relaxation time changes with energy, and not on its length. The second set of values has scattering in proportion to the density of states, which in doped crystals missed measurements by more, nearly always falling short, and sometimes had the wrong sign.", "The highest power factor is sought among the dopings of 10¹⁷ to 10²¹ per cm³ that give the coefficient the carriers' own sign, and leave the Fermi level within 0.5 eV of the gap.", "Doping only moves the Fermi level in the static crystal's bands, which is crude at 10²¹ per cm³. Phonon drag and polarons are left out, and whether the crystal can be so doped or so heated isn't calculated.", "The remaining notes are on the crystal's structure and ground state.", "The gap of a halide in r²SCAN+rVV10 is typically 25 to 35% too narrow, by our tests."], "caution": "Some of these results are doubtful; see the notes after them.", "structure": {"cell": {"a": 3.833, "c": 17.45}, "sites": [["Cd", "3a", 0, 0, 0], ["Cl", "6c", 0, 0, 0.2511]], "relaxed_in": "r²SCAN+rVV10", "starting_structure": "a measured one from the Crystallography Open Database"}, "values": {"net_doping_per_cm3": [1e+18, 1e+19, 1e+20, 1e+21], "seebeck_coefficient_microvolt_per_K": {"300 K": [-366, -179, -53, null], "600 K": [-456, -262, -99, null], "900 K": [-510, -314, -138, null]}, "seebeck_coefficient_with_scattering_by_density_of_states_microvolt_per_K": {"300 K": [-317, -138, -31, null], "600 K": [-406, -215, -64, null], "900 K": [-458, -263, -93, null]}, "seebeck_coefficient_by_axis_microvolt_per_K": {"a": {"300 K": [-366, -180, -53, null], "600 K": [-457, -263, -100, null], "900 K": [-511, -315, -138, null]}, "c": {"300 K": [-366, -179, -52, null], "600 K": [-456, -262, -98, null], "900 K": [-509, -313, -136, null]}}, "conductivity_over_relaxation_time_1e18_per_ohm_m_s": {"300 K": [0.074, 0.74, 6.8, null], "600 K": [0.072, 0.71, 6.7, null], "900 K": [0.069, 0.69, 6.5, null]}, "conductivity_over_relaxation_time_by_axis_1e18_per_ohm_m_s": {"a": {"300 K": [0.078, 0.77, 7.2, null], "600 K": [0.075, 0.75, 7.0, null], "900 K": [0.072, 0.72, 6.8, null]}, "c": {"300 K": [0.068, 0.67, 6.1, null], "600 K": [0.065, 0.64, 6.0, null], "900 K": [0.062, 0.62, 5.8, null]}}, "fermi_level_above_the_conduction_band_bottom_eV": {"300 K": [-0.04, 0.03, 0.2, null], "600 K": [-0.14, -0.02, 0.19, null], "900 K": [-0.27, -0.08, 0.17, null]}, "conductivity_mass_in_electron_masses": {"300 K": [0.38, 0.38, 0.41, null], "600 K": [0.39, 0.4, 0.42, null], "900 K": [0.41, 0.41, 0.43, null]}, "seebeck_mass_in_electron_masses": {"300 K": [0.37, 0.37, 0.38, null], "600 K": [0.38, 0.38, 0.38, null], "900 K": [0.38, 0.38, 0.39, null]}, "highest_power_factor_over_relaxation_time_1e10_W_per_m_K2_s": {"300 K": 2.5, "600 K": 6.9, "900 K": 12}, "doping_at_that_power_factor_per_cm3": {"300 K": 2e+19, "600 K": 5e+19, "900 K": 1e+20}, "seebeck_coefficient_at_that_power_factor_microvolt_per_K": {"300 K": -129, "600 K": -136, "900 K": -138}, "gap_of_these_bands_eV": 4.9}, "ground_state": {"method": "r²SCAN+rVV10", "program": "dft", "energy_above_hull_meV_per_atom": 0, "magnetic_order": "none"}, "notes_on_the_results": {"notes": ["The bands are r²SCAN's, corrected by a fit to HSE06's own levels at 64 k-points. Near the edges the fit misses a point that is left out of it by about 2 meV, on average.", "The bands have a gap of 4.90 eV, against a gap of 4.15 eV in r²SCAN with spin–orbit coupling.", "Within 0.3 eV of their bottom, the conduction bands have minima at Γ (one valley).", "A null Seebeck coefficient at one doping is where the Fermi level would lie over 0.5 eV beyond the gap, which wasn't calculated."]}, "run_times": {"this_property": ["r²SCAN single point, 2 runs (3 atoms): 4 s (196 k-points) and 5 s (500 k-points) on 4 vCPUs (AMD EPYC).", "r²SCAN single point with band energies, 2 runs (3 atoms, 196 k-points): 4 s (bands at 9 k-points) and 7 s (bands at 98 k-points) on 4 vCPUs (AMD EPYC).", "r²SCAN+SOC single point with band energies, 3 runs (3 atoms, 196 k-points): from 8 s (bands at 16 k-points) to 11 s (bands at 58 k-points) on 4 vCPUs (AMD EPYC), summing to 29 s.", "r²SCAN+SOC single point with band energies (3 atoms, 196 k-points, bands at 227 k-points): 10 s on 16 vCPUs (AMD EPYC).", "Gaussian-process model of a hybrid's correction to the bands, 3 runs: 1 to 2 s each on 4 vCPUs (Intel Xeon), summing to 4 s.", "HSE06+SOC single point with band energies, 2 runs (3 atoms, 108 k-points, light settings): 21 s (bands at 20 k-points) and 30 s (bands at 28 k-points) on 16 vCPUs (AMD EPYC).", "BoltzTraP2, band interpolation and Boltzmann transport (3 atoms, 6 bands, 267 irreducible k-points): 8 s on 4 vCPUs (Intel Xeon).", "BoltzTraP2, band interpolation and search for valleys (3 atoms, 6 bands, 267 irreducible k-points): 3 s on 4 vCPUs (Intel Xeon).", "Together these used 21 vCPU-minutes."]}}